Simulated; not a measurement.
{"formula": "K5HF4", "space_group": "R-3m", "property": "band gap", "method": {"name": "HSE06, without phonons or spin–orbit coupling, but for the values that name the coupling", "program": "dft"}, "notes": ["HSE06's band edges were sought on its k-mesh, at points where the ground state's bands lie at or near their edges, and where its own levels pointed to a narrower gap. So a place that symmetry doesn't fix is usually taken from those bands, and is only rough.", "Coordinates of k are in the reciprocal axes of the conventional cell."], "values": {"band_gap_eV": 4.64, "gap_type": "indirect", "valence_top_at": "near k = (0.33, 0.33, 0)", "conduction_bottom_at": "zone-boundary point k = (0, 0, 1.5)", "least_direct_gap_eV": 5.78, "least_direct_gap_at": "zone-boundary point k = (0, 0, 1.5)", "band_gap_with_spin_orbit_eV": 4.64}, "structure": {"cell": {"a": 3.799, "c": 46.507}, "sites": [["K", "3a", 0, 0, 0], ["K", "6c", 0, 0, 0.2026], ["K", "6c", 0, 0, 0.3986], ["H", "3b", 0, 0, 0.5], ["F", "6c", 0, 0, 0.098], ["F", "6c", 0, 0, 0.3007]], "relaxed_in": "r²SCAN", "starting_structure": "a calculated one from the Open Quantum Materials Database"}, "ground_state": {"method": "r²SCAN", "program": "dft", "energy_above_hull_meV_per_atom": 3, "band_gap_eV": 3.89, "magnetic_order": "none"}, "notes_on_the_results": {"notes": ["Spin–orbit coupling doesn't change the gap in r²SCAN on this structure, and so is taken not to change HSE06's."], "on_the_method": {"known_error": "In our tests on ten ionic halides to which it gave 4 to 6 eV, HSE06 was 1.1 to 2.6 eV narrower than the measured band gap."}}, "run_times": {"this_property": ["HSE06 single point with band energies (10 atoms, 25 k-points, bands at 4 k-points): 9 s on 16 vCPUs (AMD EPYC).", "r²SCAN+SOC single point with band energies (10 atoms, 64 k-points, with a search for the band edges over many further k-points): 8 s on 16 vCPUs (AMD EPYC).", "Together these used 4.5 vCPU-minutes.", "Of these, the runs added for a study of the band edges with spin–orbit coupling (methods run: r²SCAN+SOC) used 2.1 vCPU-minutes.", "A calculation may also rest on runs that weren't added for it."]}}